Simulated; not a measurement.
{"formula": "Na2ZrSb2Se6", "space_group": "C2/m", "property": "effective masses", "method": {"name": "r²SCAN+rVV10 without spin–orbit coupling or phonons, as the bare bands' conductivity masses, averaged over each edge's carriers at 300 K", "program": "The DFT code and BoltzTraP2 26.3.1", "known_error": "In our tests against HSE06 with spin–orbit coupling, r²SCAN's mean masses were 8% off for the electrons of 12 semiconductors and 13% off for the holes of nine, which were mostly too light."}, "notes": ["A carrier's mass is the harmonic mean over directions.", "The distance to the next band is the least at one k-point, among the states within 0.1 eV of the edge.", "Spin–orbit coupling on its heavy atoms can change the masses markedly.", "Coordinates of k are in the reciprocal axes of the conventional cell.", "The remaining notes are on the crystal's structure and ground state.", "The gap in r²SCAN+rVV10 is typically 20 to 30% too narrow, by our tests."], "structure": {"cell": {"a": 7.031, "b": 12.043, "c": 7.277, "beta": 109.63}, "sites": [["Na", "4g", 0, 0.1719, 0], ["Zr", "2c", 0, 0, 0.5], ["Sb", "4h", 0, 0.3307, 0.5], ["Se", "4i", 0.2352, 0, 0.2736], ["Se", "8j", 0.2394, 0.1595, 0.728]], "relaxed_in": "r²SCAN+rVV10", "starting_structure": "a calculated one from the Alexandria database"}, "values": {"electron_mass_mₑ": 0.98, "electron_masses_by_direction_mₑ": {"along a": 0.49, "along b": 1.1, "normal to the ab plane": 12}, "electron_density_of_states_mass_mₑ": 3.4, "effective_density_of_conduction_states_at_300_K_per_cm3": 1.5e+20, "conduction_bottom_at": "zone-boundary point k = (0, 1, 0.5)", "distance_to_the_next_conduction_band_eV": 0.1, "hole_mass_mₑ": 0.28, "hole_masses_by_direction_mₑ": {"along b": 0.14, "at 7° from a": 0.32, "at 7° from the normal to the ab plane": 2.1}, "hole_density_of_states_mass_mₑ": 0.88, "effective_density_of_valence_states_at_300_K_per_cm3": 2.1e+19, "valence_top_at": "zone-boundary point k = (0.5, 0.5, 0)", "distance_to_the_next_valence_band_eV": 1.04}, "ground_state": {"method": "r²SCAN+rVV10", "program": "dft", "energy_above_hull_meV_per_atom": 10, "magnetic_order": "none"}, "run_times": {"this_property": ["r²SCAN+rVV10 single point with band energies, 6 runs (11 atoms, 32 k-points): from 19 s (bands at 63 k-points) to 30 s (bands at 320 k-points) on 16 vCPUs, summing to 2.4 min.", "BoltzTraP2, band interpolation and Boltzmann transport (11 atoms, 4 bands, 687 irreducible k-points): 26 s on 4 vCPUs (Intel Xeon).", "Together these used 39 vCPU-minutes."]}}